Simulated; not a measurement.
{"formula": "La6Te3SeS2", "space_group": "C2/m", "property": "orbital make-up of the electronic states", "method": {"name": "r²SCAN+rVV10, with Löwdin's projections of the states", "program": "our DFT code", "known_error": "In our tests on 61 crystals, our DFT code and VASP agreed within 0.05 eV on a centre and 1 point on a share nine times in ten, but another choice of orbitals often changes a share by 10 to 60% of itself, and typically moves a centre by 0.1 eV, or by 0.3 for an early metal's d and 0.7 for a metal's p."}, "notes": ["Our DFT code projects the states on free atoms' orbitals, made orthogonal by Löwdin's method, and our own script averages over energy, so counts and shares are approximate.", "A shell's centre is the mean energy of the middle 80% of its filled states, over all its element's atoms, and its marks are the means around their 10% and 90% points. Its count includes its share of the bonds, so a formally empty shell has one too.", "Energies are from the Fermi level, and states are counted down to −12 eV, or −17 for La 5d, Te 5s, Te 5p, Se 4p and S 3p. A shell may have gaps between its marks, so its centre is a mean and needn't be a level. Weight in a distant band can pull a mark far out, and the centre too.", "Densities of states are of both spins, and are converged to about 5%, except beside narrow peaks and in dips. Those at the Fermi level are averaged over about 0.1 eV, so beside a steep edge they take in its tail.", "The rest of the states lies in shells that aren't named, such as most elements' outer s, or in no orbital, as between the atoms. Most metals' empty p shells aren't projected on, so their neighbours' counts and shares take in part of that weight.", "The d shell of La is wide enough to take in part of the neighbours' states, so its weight in the filled states and at the Fermi level can be too high.", "The f shell of La is empty in the free atom, so its count is mixed in from other states, and its weight in the filled states and at the Fermi level depends much on the projection.", "These states are calculated without spin–orbit coupling, which would split Se 4p and Te 5p."], "structure": {"cell": {"a": 7.536, "b": 13.052, "c": 7.701, "beta": 109.03}, "sites": [["La", "4i", 0.2294, 0, 0.7126], ["La", "8j", 0.2424, 0.3292, 0.715], ["Te", "2a", 0, 0, 0], ["Te", "4g", 0, 0.3363, 0], ["Se", "2d", 0, 0.5, 0.5], ["S", "4h", 0, 0.1671, 0.5]], "relaxed_in": "r²SCAN+rVV10", "starting_structure": "a calculated one from the Alexandria database"}, "values": {"filled_shells": {"La 5d": {"electrons_per_atom": 2.2, "centre_eV": null, "lower_mark_eV": null, "upper_mark_eV": -0.4}, "La 4f": {"electrons_per_atom": 0.2, "centre_eV": -2.28, "lower_mark_eV": -4.9, "upper_mark_eV": -0.2}, "Te 5s": {"electrons_per_atom": 1.6, "centre_eV": -12.06, "lower_mark_eV": -12.2, "upper_mark_eV": -12.0}, "Te 5p": {"electrons_per_atom": 4.4, "centre_eV": -3.73, "lower_mark_eV": -4.8, "upper_mark_eV": -3.0}, "Se 4p": {"electrons_per_atom": 4.4, "centre_eV": -4.55, "lower_mark_eV": -5.2, "upper_mark_eV": -3.6}, "S 3p": {"electrons_per_atom": 4.4, "centre_eV": -4.8, "lower_mark_eV": -5.3, "upper_mark_eV": -3.9}}, "states_at_the_fermi_level_per_eV_per_atom": 0.34, "mean_states_per_eV_per_atom_in_ranges_from_the_fermi_level": {"−1.5 to 0 eV": 0.33, "−0.3 to 0 eV": 0.37, "0 to 0.3 eV": 0.47, "0 to 1.5 eV": 1.36}, "shares_at_the_fermi_level_percent": {"La 5d": 73, "La 4f": 16, "Te 5p": 3, "S 3p": 1, "Se 4p": 1, "the rest": 6}, "states_at_the_fermi_level_per_eV_per_atom_of_its_element": {"La 5d": 0.5, "La 4f": 0.11, "Te 5s": 0.002, "Te 5p": 0.046, "Se 4p": 0.032, "S 3p": 0.025}}, "ground_state": {"method": "r²SCAN+rVV10", "program": "our DFT code", "energy_above_hull_meV_per_atom": 3, "magnetic_order": "none"}, "notes_on_the_results": {"notes": ["Part of La 5d lies far down, among the s bands, which pull its lower mark down to −8.7 eV, and can pull its centre too, which comes out at −3.12 eV, so neither is given as a value.", "Within 1.5 eV of the Fermi level the density of states, per eV and atom and averaged over about 0.1 eV, is highest (5.76) at the upper end of that range. Within 1.5 eV of the Fermi level it is lowest (0.086) at the lower end of that range."]}, "run_times": {"this_property": ["Our DFT code, r²SCAN+rVV10 single point with density of states (12 atoms, 180 k-points, 1,089-point k-mesh for the density of states): 99 s on 16 vCPUs (AMD EPYC)."]}}